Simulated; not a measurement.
{"formula": "InSb", "space_group": "F-43m", "property": "the gap in a hybrid made for molecules, with unscreened exchange at long range", "method": {"name": "a long-range corrected hybrid, starting from the crystal as relaxed in r²SCAN+rVV10", "program": "dft", "settings": {"hybrid": "CAM-B3LYP"}, "run_in": "CAM-B3LYP", "as_run": ["The DFT code calculated the crystal as relaxed in r²SCAN+rVV10, with no atom moved, in CAM-B3LYP, which has 19% exact exchange at short range and 65% at long range, with parameters fitted to molecules."], "in_general": "CAM-B3LYP (Yanai et al., 2004) and LC-ωPBE (Vydrov and Scuseria, 2006) lack a crystal's screening. Spin–orbit coupling and zero-point motion are left out. Allowing for those, in our tests CAM-B3LYP's gaps were 1 to 3 eV too wide in semiconductors and main-group oxides, and LC-ωPBE's 4 to 5, reaching 5 and 7 with partly filled d shells. CAM-B3LYP was within about 1 eV in alkali halides and alkaline-earth fluorides. The DFT code gives the levels and the moments. Our own scripts find the band edges, taking levels between the k-mesh's points from a like hybrid of shorter range."}, "notes": ["The DFT code calculated the crystal as relaxed in r²SCAN+rVV10, with no atom moved, in CAM-B3LYP, which has 19% exact exchange at short range and 65% at long range, with parameters fitted to molecules."], "values": {"band_gap_by_CAM-B3LYP_in_eV": 2.31}, "structure": {"cell": {"a": 6.522}, "sites": [["In", "4a", 0, 0, 0], ["Sb", "4c", 0.25, 0.25, 0.25]], "relaxed_in": "r²SCAN+rVV10", "starting_structure": "a measured one from the Crystallography Open Database"}, "notes_on_the_results": {"notes": ["Band gap (CAM-B3LYP): 2.31 eV, direct, at Γ. r²SCAN+rVV10's own gap is 0.11 eV, and direct."]}, "run_times": {"this_calculation": ["CAM-B3LYP single point (2 atoms, 6×6×6 k-mesh): 7 s on 16 vCPUs (Intel Xeon).", "The DFT code, double-range-separated hybrid single point with band energies (2 atoms, 6×6×6 k-mesh, bands at 2 k-points): 36 s on 16 vCPUs (Intel Xeon).", "Together these used 11 vCPU-minutes."]}}